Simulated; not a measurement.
{"formula": "Cs2Er2US6", "space_group": "C2/m", "property": "orbital make-up of the electronic states", "method": {"name": "r²SCAN+rVV10, with Löwdin's projections of the states", "program": "our DFT code", "known_error": "In our tests on 61 crystals, our DFT code and VASP agreed within 0.05 eV on a centre and 1 point on a share nine times in ten, but another choice of orbitals often changes a share by 10 to 60% of itself, and typically moves a centre by 0.1 eV, or by 0.3 for an early metal's d and 0.7 for a metal's p."}, "notes": ["Our DFT code projects the states on free atoms' orbitals, made orthogonal by Löwdin's method, and our own script averages over energy, so counts and shares are approximate.", "A shell's centre is the mean energy of the middle 80% of its filled states, over all its element's atoms, and its marks are the means around their 10% and 90% points. Its count includes its share of the bonds, so a formally empty shell has one too.", "Energies are from the valence-band top, and states are counted down to −12 eV, or −17 for Cs 5p, Er 5d, U 6d and S 3p. A shell may have gaps between its marks, so its centre is a mean and needn't be a level. Weight in a distant band can pull a mark far out, and the centre too.", "In reality the 5f states of U are much changed by spin–orbit coupling and by correlation, which are left out, so their figures are only a rough guide.", "The shares of the highest filled and the lowest empty state are means over any states that are degenerate with them. Those within 0.3 eV can differ, since a flatter band nearby can outweigh that state.", "The rest of the states lies in shells that aren't named, such as most elements' outer s, or in no orbital, as between the atoms. Most metals' empty p shells aren't projected on, so their neighbours' counts and shares take in part of that weight.", "The empty d shell of Cs isn't projected on, so the other atoms' shares take in part of that weight.", "The d shells of Er and U are wide enough to take in part of the neighbours' states, so their weight in the filled states can be too high.", "These states are calculated without spin–orbit coupling, which would split Cs 5p.", "The remaining notes are on the crystal's structure and ground state.", "Er is calculated as trivalent, with its 4f electrons held in the core, so their moment and levels are left out. Its PAW file is pslibrary's, regenerated with an added f projector that was set by agreement with VASP.", "A partly filled 5f shell has several states in r²SCAN, and a calculation can end in one that is up to 0.1 eV per atom above the lowest, with another gap and another ranking of the magnetic orders.", "The ground state's moments on uranium are the spins alone, without the orbital moments that spin–orbit coupling brings. The real moments on uranium, and their order, may be quite different, or they may vanish.", "r²SCAN puts the filled 5f levels of uranium too high and the empty ones too low, so the real gap may be much wider than r²SCAN's.", "The ground state's values with spin–orbit coupling are our DFT code's without it, plus the changes that VASP finds in r²SCAN, since our DFT code can't add it with our PAW files that hold 4f electrons in the core.", "r²SCAN+rVV10 can choose the wrong magnetic order, or give one to a crystal that really has none."], "caution": "The crystal's structure or ground state is in some doubt; see the notes after the results.", "values": {"filled_shells": {"Cs 5p": {"electrons_per_atom": 6.0, "centre_eV": -8.96, "lower_mark_eV": -9.4, "upper_mark_eV": -8.6}, "Er 5d": {"electrons_per_atom": 1.8, "centre_eV": null, "lower_mark_eV": null, "upper_mark_eV": -2.2}, "U 6d": {"electrons_per_atom": 2.3, "centre_eV": null, "lower_mark_eV": null, "upper_mark_eV": -2.5}, "U 5f": {"electrons_per_atom": 2.8, "centre_eV": -0.7, "lower_mark_eV": -2.4, "upper_mark_eV": 0.0}, "S 3p": {"electrons_per_atom": 4.8, "centre_eV": -2.69, "lower_mark_eV": -3.9, "upper_mark_eV": -1.7}}, "shares_within_0.3_eV_of_the_valence_band_top_percent": {"U 5f": 88, "S 3p": 8, "Er 5d": 2, "the rest": 1}, "shares_within_0.3_eV_of_the_conduction_band_bottom_percent": {"U 5f": 79, "S 3p": 11, "Er 5d": 6, "the rest": 4}, "shares_of_the_highest_filled_state_percent": {"U 5f": 88, "S 3p": 10, "Er 5d": 2, "the rest": 1}, "shares_of_the_lowest_empty_state_percent": {"U 5f": 79, "Er 5d": 10, "S 3p": 7, "the rest": 4}}, "structure": {"cell": {"a": 6.892, "b": 11.991, "c": 8.487, "beta": 106.01}, "sites": [["Cs", "4g", 0, 0.1676, 0], ["Er", "4h", 0, 0.3332, 0.5], ["U", "2c", 0, 0, 0.5], ["S", "4i", 0.2727, 0, 0.3225], ["S", "8j", 0.2262, 0.1671, 0.6778]], "relaxed_in": "r²SCAN+rVV10", "starting_structure": "a calculated one from the Alexandria database"}, "ground_state": {"method": "r²SCAN+rVV10", "program": "our DFT code", "energy_above_hull_meV_per_atom": 0, "magnetic_order_without_4f_moments": "antiferromagnetic"}, "notes_on_the_results": {"notes": ["Part of Er 5d lies far down, among the s bands, which pull its lower mark down to −12.4 eV, and can pull its centre too, which comes out at −4.13 eV, so neither is given as a value.", "Part of U 6d lies far down, among the s bands, which pull its lower mark down to −12.6 eV, and can pull its centre too, which comes out at −4.86 eV, so neither is given as a value.", "The highest energy at which Cs 5p holds most of the states is −8.59 eV, and the next band begins 4.05 eV above that.", "The remaining notes are on the crystal's structure and ground state.", "In its magnetic order, a distortion strains the crystal by up to 0.3%, which is averaged out in the structure that is given."]}, "run_times": {"this_property": ["Our DFT code, r²SCAN+rVV10 single point with density of states (22 atoms, 60 k-points, 280-point k-mesh for the density of states, spin-polarised): 9.4 min on 16 vCPUs (Intel Xeon)."]}}